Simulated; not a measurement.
{"formula": "Sc5TiAs6", "space_group": "C2/m", "property": "Bader charges", "method": {"name": "r²SCAN, with Bader's analysis of the density", "program": "our DFT code", "known_error": "In our tests on over 100 crystals, our DFT code's and VASP's mean charges of an element differed by 0.01 e in the median, and by about 0.3 e at most, in perchlorates, where our DFT code's match a calculation with all the electrons."}, "notes": ["A Bader charge is not an oxidation state: in a salt it's usually smaller, and in an alloy it also counts how the atoms share the space.", "Our own script averages the atoms' charges, and gives any maximum of the density on a bond between two like atoms of a non-metal or metalloid to those atoms.", "Electrons between the atoms, as in an electride, count as an atom's unless the density has a maximum there."], "structure": {"cell": {"a": 6.633, "b": 11.486, "c": 6.636, "beta": 109.5}, "sites": [["Sc", "2a", 0, 0, 0], ["Sc", "4g", 0, 0.3311, 0], ["Sc", "4h", 0, 0.1661, 0.5], ["Ti", "2d", 0, 0.5, 0.5], ["As", "4i", 0.257, 0, 0.7463], ["As", "8j", 0.2442, 0.3372, 0.7446]], "relaxed_in": "r²SCAN", "starting_structure": "a calculated one from the Alexandria database"}, "values": {"mean_charges_e": {"Sc": 1.65, "Ti": 1.57, "As": -1.64}, "mean_basin_volumes_Å3": {"Sc": 11.0, "Ti": 10.8, "As": 28.8}}, "ground_state": {"method": "r²SCAN", "program": "our DFT code", "energy_above_hull_meV_per_atom": 20, "magnetic_order": "none"}, "run_times": {"this_property": ["Our DFT code, r²SCAN single point with Bader charges (12 atoms, 448 k-points): 21 s on 16 vCPUs (AMD EPYC)."]}}